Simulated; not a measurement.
{"formula": "VZn", "space_group": "P4/mmm", "property": "optical response and colour of a metal", "method": {"name": "r²SCAN", "program": "dft", "known_error": "In our tests on 21 metals, its reflectance near 633 nm missed the measured one by 4 percentage points in the median, but by 19 to 28 in copper, TiN and AuAl₂, and in an earlier test by 38 in VN."}, "notes": ["The spectrum is that of independent particles, without local fields or spin–orbit coupling. The free electrons' damping isn't calculated, but taken as 0.1 eV. The transitions between bands are smeared by 0.1 eV, and their lifetimes, which would smooth peaks and dips, are left out.", "A reflectance is a flat surface's at normal incidence, and the colour is that of its mirror reflection in daylight. They and ε are means over polarisations. The film is free-standing and has that mean ε, and the sunlight is AM1.5G. The sphere is far smaller than the wavelength, and a value for a range is a mean over photon energy.", "These are the figures of the magnetic order that is given, and can change much with that order. The plasma energy and colour can be far off if the moments are false.", "The lowest plasmon is taken as the first energy at which ε₁ rises through zero with an ε₂ under 2, or under 5 if that zero is sharp. The strongest peak of energy loss can lie far higher. Over 8 eV ε₁ often grazes zero, so the plasmon can be many eV wide, and another zero could have counted. Its energy hasn't been tested against measurement.", "The remaining notes are on the crystal's structure and ground state.", "r²SCAN can give a metal moments that are too large, or that the real one lacks, and can choose the wrong order.", "r²SCAN's large moments on V made several metals' volumes over 5% too large in our tests."], "values": {"unscreened_plasma_energy_of_free_electrons_eV": 3.65, "least_unscreened_plasma_energy_over_polarisations_eV": 3.43, "polarisation_of_plasmon_and_onset": "none, as they are those of the mean ε", "lowest_plasmon_eV": 15.72, "interband_onset_eV": null, "reflectance_percent": {"450 nm": 61, "550 nm": 53, "633 nm": 49, "650 nm": 47}, "permittivity_at_633_nm": {"ε1": 20, "ε2": 18}, "interband_ε2": {"0.5 eV": 38, "0.75 eV": 22, "1 eV": 15, "1.25 eV": 13, "1.5 eV": 11, "2 eV": 19, "3 eV": 24, "5 eV": 7.9}, "colour_CIELAB": {"L*": 78, "a*": 0, "b*": -7, "C*": 7}, "sunlight_absorbed_by_an_opaque_piece_percent": 49, "daylight_through_a_10_nm_film_percent": 16, "width_of_hyperbolic_range_eV": 0.0, "absorption_of_a_small_sphere_in_water_um2_per_um3": {"400 to 700 nm": 7.5, "700 to 1350 nm": 5.0}, "mean_interband_ε2_from_800_to_2500_nm": 19}, "structure": {"cell": {"a": 2.596, "c": 4.101}, "sites": [["V", "1a", 0, 0, 0], ["Zn", "1d", 0.5, 0.5, 0.5]], "relaxed_in": "r²SCAN", "starting_structure": "a calculated one from the Open Quantum Materials Database"}, "ground_state": {"method": "r²SCAN", "program": "dft", "energy_above_hull_meV_per_atom": 0, "magnetic_order": "antiferromagnetic"}, "notes_on_the_results": {"notes": ["The free electrons' plasma energy is 3.65 eV (3.8 across c and 3.4 along c). The mean ε₁ first rises through zero at 0.91 eV, but with an ε₂ of 18 that is too damped to count as a plasmon. The lowest zero that is sharp, or has little loss, is the plasmon at 15.72 eV. By axis, the lowest plasmons are: none under 8 eV (a zero at 0.92 eV is too damped) across c and 6.94 eV (a zero at 0.87 eV is too damped) along c.", "Up to 8 eV, the mean ε₂ of the transitions between bands has local peaks of 38 at 0.5 eV, 34 at 2.7 eV and 8.7 at 6.5 eV. It is already over 1 at 0.3 eV, the lowest energy that is looked at, so no onset is given. A clear window, in which it stays under 1 just above the plasmon, is looked for only where the plasmon lies under 5 eV.", "At 633 nm, depending on the polarisation, it reflects 48% across c and 50% along c, a contrast of 2 points.", "Between 0.5 and 5 eV, a small sphere of it in water absorbs with its most prominent peak at 1.24 eV, where its cross-section for each volume is 5.8 μm² per μm³ and ε is 7.8 + 11i for the polarisation that absorbs most. By 5 eV that cross-section has risen further, to 62. The sphere's plasmon needs ε₁ near −3.5 and a small ε₂.", "From 6.94 eV to 7.54 eV, ε₁ is negative for one polarisation and positive for another, and that is the widest of several such stretches. But to count as hyperbolic it has to be larger in size than ε₂ in both, and no such range is 0.05 eV wide. Within that stretch it comes nearest at 7.12 eV, where ε is −3.4 + 5.9i across c and 1.4 + 5.1i along c.", "The remaining notes are on the crystal's structure and ground state.", "The crystal's relaxation began in space group Cmmm with 2 atoms in the primitive cell, and ended within 0.03 Å of the higher symmetry of space group P4/mmm."]}, "run_times": {"this_property": ["r²SCAN single point with independent-particle optics (4 atoms, 3,888 k-points, 972-point k-mesh for the optics, 54 bands, k·p interpolation between the k-points, spin-polarised): 43 s on 4 vCPUs (Intel Xeon)."]}}